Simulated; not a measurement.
{"reaction": "AsH2(tBu) → AsH + isobutane", "what": "Reductive elimination of H–tBu from (tert-butyl)arsine, in the gas", "ligands": {"tBu": "tert-butyl"}, "about": "Each species is calculated as one uncharged molecule in vacuum, in its lowest form found, whatever its form in a real solid, liquid or vapour. Molecules are chosen to fill series, and some have never been made.", "series": ["Reductive elimination of H–tBu from MH2(tBu), in the gas", "Reductive elimination of H–X from AsH2X, in the gas"], "method": {"program": "The DFT code, in Gaussian basis sets, with all electrons and scalar relativity (X2C).", "structures": "Shapes, conformers and spins were searched with the learned potential OrbMol-v2. The lowest few of each spin were then relaxed in PBE0-D3(BJ), which also gave the harmonic vibrations. That used x2c-TZVPPall on C and H, and the energies' basis on other atoms.", "energies": "Single points on those structures, each with a search for lower electronic states, in x2c-TZVPPall (quadruple zeta from K on) with added diffuse functions, and with no counterpoise correction. Open shells are unrestricted, and so is a singlet where that lowers it. Each species has the spin that is lowest in ωB97M-V, which is the main method. ωB97M(2) is a double hybrid.", "CCSD(T)": "On restricted Hartree–Fock orbitals, in x2c-TZVPPall, plus MP2's change on going to x2c-QZVPPall with added diffuse functions. Hf to Hg instead have cc-pwCVTZ-PP and cc-pwCVQZ-PP, with core potentials. The valence is correlated, with any shells just under it, and the rest is frozen. It isn't extrapolated to a complete basis.", "thermal_terms": "An ideal gas at 1 bar, of rigid rotors with PBE0-D3(BJ)'s unscaled harmonic vibrations. The entropy of modes under about 100 cm⁻¹ is damped by Grimme's formula. Only one conformer counts, so entropies and free energies of floppy molecules are rough. All the methods share these terms, and the spin–orbit shift.", "charges_and_bond_orders": "Intrinsic charges and spin populations come from the DFT code's own form of intrinsic atomic orbitals, and bond orders are Wiberg–Mayer indices in similar orbitals.", "spin_orbit_coupling": "Only degenerate radicals' first-order lowering is counted, from their PBE0 orbitals, or for a free atom from the DFT code's built-in PBE atom."}, "check_against_measurements": "This reaction counts as unchecked, as the check had too few cases like it. On 16 measured enthalpies of reductive elimination (of H2, CH4, SiH4 or a halogen, mostly from groups 13 and 14), ωB97M-V is off by a mean of 11 kJ/mol (3.7%), and passes the marks that were set beforehand.", "check_of_the_search": "Of 139 random reactions that were searched again, with 2.5 times the effort and other random starts, 0 of 263 species and 2 of 32 saddles came out over 4 kJ/mol lower. The largest fall in a barrier was 41 kJ/mol (13%). The reaction enthalpies moved by a mean of 0.1 kJ/mol (0.04%). That leaves out 1 whose repeat hadn't ended.", "products_less_reactants": {"enthalpy_at_298_K_kJ_per_mol": {"ωB97M-V": 123.2, "PBE0-D3(BJ)": 128.5, "r²SCAN-D4": 125.3, "ωB97M(2)": 132.6, "CCSD(T)": 126.6}, "agreement": "The 5 values agree on its sign. They span 9 kJ/mol, or 8% of ωB97M-V's.", "its_parts_kJ_per_mol": {"ωB97M-V electronic energy": 121.6, "spin–orbit shift": -0.7, "PBE0-D3(BJ) zero-point energy": -1.6, "heating to 298 K": 3.9}, "PBE0-D3(BJ)_entropy_at_298_K_J_per_mol_K": 146, "ωB97M-V_Gibbs_energy_at_1_bar_kJ_per_mol": {"298 K": 80, "500 K": 50, "700 K": 22}, "D3(BJ)_dispersion's_part_of_PBE0's_value_kJ_per_mol": 12.7}, "barrier": {"path": "One step, in the reactant's spin, in which a hydrogen moves from the centre to the ligand, which leaves. No other mechanism was searched, and one may be faster. No saddle in the product's spin was searched, nor the crossing to it, so the real rate may be higher or lower by powers of ten.", "search": "It's the lowest found in 16 tries with the learned potential OrbMol-v2, refined in PBE0-D3(BJ). Only the potential's own saddle, which lies close by, was followed downhill to both sides.", "check_against_measurements": "This reaction counts as unchecked, as the check had too few cases like it. A check on 9 measured activation energies (of β-hydride elimination from alkyls of B, Al and Ga, and of the decay of SiH4, Si2H6 and GeH4) missed its marks, as only 5 gave a saddle in PBE0. With ωB97M-V added for such saddles, 9 of the same cases give one, and ωB97M-V is off by a mean of 10 kJ/mol (6.3%), and most on Si2H6, whose saddle lies under its products. Its changes between like molecules are 83% off, and too few are clear for a verdict.", "notes": ["The saddle is a singlet, and leads to products of that spin or to their complex. Reaching the triplet product needs a change of spin, and a saddle in that spin may lie lower."], "from_the_separate_reactants_to_the_saddle_without_tunnelling": {"enthalpy_at_298_K_kJ_per_mol": {"ωB97M-V": 200.7, "PBE0-D3(BJ)": 198.0, "r²SCAN-D4": 195.9, "ωB97M(2)": 203.3, "CCSD(T)": 201.8}, "agreement": "The 5 values agree on its sign. They span 7 kJ/mol, or 4% of ωB97M-V's.", "its_parts_kJ_per_mol": {"ωB97M-V electronic energy": 205.7, "spin–orbit shift": 0.0, "PBE0-D3(BJ) zero-point energy": -4.4, "heating to 298 K": -0.6}, "PBE0-D3(BJ)_entropy_at_298_K_J_per_mol_K": 5, "ωB97M-V_Gibbs_energy_at_1_bar_kJ_per_mol": {"298 K": 199, "500 K": 199, "700 K": 199}, "D3(BJ)_dispersion's_part_of_PBE0's_value_kJ_per_mol": 0.6}, "saddle_in_PBE0-D3(BJ)": {"imaginary_wavenumber_cm⁻¹": 363, "breaking": [{"bond": "As–H", "length_Å": 1.609, "order": 0.52}, {"bond": "As–C", "length_Å": 2.417, "order": 0.51}], "forming": [{"bond": "C–H", "length_Å": 1.317, "order": 0.43}], "moving_hydrogen's_intrinsic_charge_e": 0.13, "centre's_intrinsic_charge_e": -0.18, "atoms_Å": "As 0.000 0.000 0.000; H 0.482 1.037 -1.007; H -1.339 0.886 0.109; C -2.103 0.487 -2.192; C -2.276 0.426 -0.693; C -2.880 -0.866 -0.192; C -3.099 1.627 -0.207; H -1.538 1.369 -2.495; H -3.095 0.554 -2.657; H -1.595 -0.396 -2.572; H -2.805 -0.947 0.894; H -3.945 -0.887 -0.449; H -2.395 -1.732 -0.638; H -2.643 2.571 -0.506; H -4.091 1.564 -0.662; H -3.218 1.624 0.877"}}, "rates": {"method": "Transition-state theory for this one path, with no tunnelling or recrossing. It's capped where the step or its reverse would outrun the collisions of hard spheres 5 Å across. No saddle in the product's spin was searched, nor the crossing to it, so the real rate may be higher or lower by powers of ten. It's the forward rate alone, in the high-pressure limit, so a small molecule at a reactor's pressure can be far slower, and a surface far faster. The rates aren't checked against measurements, and an error of 10 kJ/mol changes one 8-fold at 300 °C. The methods share their entropies, whose error can be tenfold too, and isn't in the spread.", "200 °C": {"log10_of_the_rate_per_s": {"ωB97M-V": -9.0, "PBE0-D3(BJ)": -8.6, "r²SCAN-D4": -8.4, "ωB97M(2)": -9.2, "CCSD(T)": -9.1}, "spread_across_methods_in_powers_of_ten": 0.8, "in_ωB97M-V": {"set_by": "the saddle", "ΔH_kJ_per_mol": 200, "log10_of_the_prefactor_of_exp(−ΔH/RT)_per_s": 13.1}}, "300 °C": {"log10_of_the_rate_per_s": {"ωB97M-V": -5.0, "PBE0-D3(BJ)": -4.8, "r²SCAN-D4": -4.6, "ωB97M(2)": -5.3, "CCSD(T)": -5.1}, "spread_across_methods_in_powers_of_ten": 0.7, "in_ωB97M-V": {"set_by": "the saddle", "ΔH_kJ_per_mol": 199, "log10_of_the_prefactor_of_exp(−ΔH/RT)_per_s": 13.1}}, "400 °C": {"log10_of_the_rate_per_s": {"ωB97M-V": -2.3, "PBE0-D3(BJ)": -2.1, "r²SCAN-D4": -1.9, "ωB97M(2)": -2.5, "CCSD(T)": -2.3}, "spread_across_methods_in_powers_of_ten": 0.6, "in_ωB97M-V": {"set_by": "the saddle", "ΔH_kJ_per_mol": 199, "log10_of_the_prefactor_of_exp(−ΔH/RT)_per_s": 13.2}}}, "species": [{"species": "AsH2(tBu)", "name": "(tert-butyl)arsine", "formula": "C4H11As", "spin": "singlet", "starts_relaxed": {"by the learned potential": 24, "by DFT, until clearly higher": 1}, "in_PBE0-D3(BJ)": {"bonds_to_the_centre": [{"ligand": "H", "count": 2, "distances_Å": {"As–H": 1.522}, "bond_order": 0.98, "relaxed_force_constant_N_per_m": 277, "ligand's_intrinsic_charge_e": -0.03}, {"ligand": "tBu", "count": 1, "distances_Å": {"As–C": 1.999}, "bond_order": 0.93, "relaxed_force_constant_N_per_m": 210, "ligand's_intrinsic_charge_e": -0.1}], "angles_degrees": {"C–As–H": [96], "H–As–H": [92]}, "centre's_charge_e": {"intrinsic": 0.17, "Bader": 0.78}, "dipole_moment_D": 1.11, "highest_filled_level_eV": -7.02, "orbital_gap_eV": 6.68, "zero_point_energy_kJ_per_mol": 359.8, "entropy_at_298_K_J_per_mol_K": 355, "strongest_harmonic_infrared_bands_[cm⁻¹,km/mol]": [[2172, 100], [2185, 114], [3022, 61], [3030, 48], [3098, 67]], "atoms_Å": "As 0.000 0.000 0.000; H 0.376 1.442 -0.311; H -0.276 0.331 1.460; C -1.885 0.188 -2.120; C -1.900 0.164 -0.598; C -2.628 -1.076 -0.098; C -2.561 1.420 -0.056; H -1.357 1.064 -2.503; H -2.910 0.225 -2.503; H -1.408 -0.703 -2.534; H -2.644 -1.121 0.993; H -3.667 -1.064 -0.444; H -2.166 -1.994 -0.469; H -2.046 2.321 -0.394; H -3.599 1.477 -0.402; H -2.571 1.428 1.036"}}, {"species": "AsH", "name": "arsenic monohydride", "formula": "HAs", "spin": "triplet", "⟨S²⟩_in_ωB97M-V": 2.004, "spins_tried": ["singlet", "triplet"], "starts_relaxed": {"by the learned potential": 18, "by DFT, until clearly higher": 2}, "in_PBE0-D3(BJ)": {"bonds_to_the_centre": [{"ligand": "H", "count": 1, "distances_Å": {"As–H": 1.528}, "bond_order": 1.0, "relaxed_force_constant_N_per_m": 274, "ligand's_intrinsic_charge_e": -0.01}], "centre's_charge_e": {"intrinsic": 0.01, "Bader": 0.28}, "centre's_intrinsic_spin_population": 2.05, "dipole_moment_D": 0.14, "highest_filled_level_eV": -6.99, "orbital_gap_eV": 4.14, "zero_point_energy_kJ_per_mol": 12.9, "entropy_at_298_K_J_per_mol_K": 208, "strongest_harmonic_infrared_bands_[cm⁻¹,km/mol]": [[2162, 119]], "atoms_Å": "As 0.000 0.000 0.000; H -1.428 -0.419 0.349"}}, {"species": "isobutane", "name": "isobutane", "formula": "C4H10", "smiles": "CC(C)C", "spin": "singlet"}], "run_times": ["search over shapes, conformers and spins, with the learned potential OrbMol-v2, 3 runs (2 to 16 atoms): 13 to 69 s each on 4 vCPUs (AMD EPYC).", "PBE0-D3(BJ) relaxations and vibrations, in the DFT code (16 atoms): 43 s on 8 vCPUs (AMD EPYC).", "single points in four functionals, with PBE0's charges and bond orders, in the DFT code, 2 runs (16 atoms): 44 to 156 s each on 8 vCPUs (AMD EPYC).", "PBE0-D3(BJ) relaxations and vibrations, in the DFT code, 2 runs (2 to 14 atoms): 11 to 44 s each on 4 vCPUs (AMD EPYC).", "single points in four functionals, with PBE0's charges and bond orders, in the DFT code, 2 runs (2 to 14 atoms): 10 to 52 s each on 4 vCPUs (AMD EPYC).", "CCSD(T) in a triple-zeta basis, and MP2 in a quadruple-zeta one, in the DFT code, 3 runs (14 to 16 atoms): 26 to 83 s each on 16 vCPUs (AMD EPYC).", "CCSD(T) in a triple-zeta basis, and MP2 in a quadruple-zeta one, in the DFT code (2 atoms): 4 s on 4 vCPUs (AMD EPYC).", "search for the saddle point, with the learned potential OrbMol-v2 (16 atoms): 118 s on 4 vCPUs (AMD EPYC).", "PBE0-D3(BJ) saddle search and vibrations, in the DFT code (16 atoms): 81 s on 8 vCPUs (AMD EPYC)."]}